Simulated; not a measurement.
{"formula": "SbO(SO4)", "space_group": "P-1", "property": "large polarons", "method": {"name": "r²SCAN, by Fröhlich's model and Feynman's solution of it, from the band masses, the Born charges and the vibrations at Γ", "program": "dft", "known_error": "In our tests on six simple semiconductors and halides, the electrons' coupling lay within 20% of the value that follows from measurements in five (listed by Devreese, arXiv:cond-mat/0004497) and was half of it in CuCl (whose measured phonon we took from memory), and holes, edges of d or f bands and compounds of Pb, Bi or Po weren't tested."}, "notes": ["Spin–orbit coupling is left out. Where an edge is made of the levels of Sb, other than s levels, it can change that carrier's mass severalfold, and the other values change with the mass.", "Masses are in electron masses, at the polar phonons' energy from each band edge, and α is the Fröhlich coupling. The model leaves out short-range forces, which can trap a carrier whatever its α.", "Here k is in the reciprocal vectors of the cell that is given.", "The remaining notes are on the crystal's structure and ground state.", "The gap in r²SCAN is typically 20 to 30% too narrow, by our tests."], "values": {"electron_frohlich_coupling": 3.42, "electron_polaron_binding_meV": 173, "electron_polaron_mass_m_e": 1.5, "hole_frohlich_coupling": 4.58, "hole_polaron_binding_meV": 233, "hole_polaron_mass_m_e": 4.9, "mean_longitudinal_polar_phonon_meV": 48}, "structure": {"cell": {"a": 5.172, "b": 5.684, "c": 7.596, "alpha": 67.92, "beta": 70.12, "gamma": 87.89}, "sites": [["Sb", "1a", 0, 0, 0], ["Sb", "1b", 0, 0, 0.5], ["S", "2i", 0.4087, 0.6263, 0.2353], ["O", "2i", 0.0981, 0.9508, 0.758], ["O", "2i", 0.3073, 0.77, 0.0644], ["O", "2i", 0.2821, 0.3309, 0.8555], ["O", "2i", 0.3072, 0.7179, 0.4006], ["O", "2i", 0.3337, 0.3542, 0.3036]], "relaxed_in": "r²SCAN", "starting_structure": "a calculated one from the Alexandria database"}, "ground_state": {"method": "r²SCAN", "program": "dft", "energy_above_hull_meV_per_atom": 64, "magnetic_order": "none"}, "notes_on_the_results": {"notes": ["ε∞ is 3.85 and ε₀ is 21.1, and 1/ε∞ − 1/ε₀, as a mean over directions, is 0.212. The longitudinal polar modes that screen most lie between 18 and 148 meV. One mean stands for them only roughly.", "Electrons, at the zone-boundary point k = (0, 0.5, 0.5): the conductivity mass is 0.54, and α uses ⟨√m⟩² = 0.74. Summed over the polar modes, α is 3.42, and with a mean phonon of 48 meV the length √(ħ/2mω) is 10.4 Å. The polaron is bound by 173 meV, and its mass is 1.5. With the band's anisotropy, the coupling adds to the polaron's mass, to first order, as α = 4.63 would in a round band. By direction and band, the masses run from about 0.23 to 5.6 or more, so one mass stands for them only roughly. Another valley at the zone-boundary point k = (0, 0, 0.5), 0.07 eV further from the gap, is left out.", "Holes, at a point near k = (0.04, 0.36, −0.29): the conductivity mass is 1.3, and α uses ⟨√m⟩² = 1.4. Summed over the polar modes, α is 4.58, and with a mean phonon of 48 meV the length √(ħ/2mω) is 7.6 Å. The polaron is bound by 233 meV, and its mass is 4.9. With the band's anisotropy, the coupling adds to the polaron's mass, to first order, as α = 5.32 would in a round band. By direction and band, the masses run from about 0.71 to 4.4 or more, so one mass stands for them only roughly.", "Each band within 0.12 eV of an edge is calculated out to 0.4 Å⁻¹ from it, and interpolated smoothly between the calculated directions. The conductivity mass is from the carriers' mean squared speed in those bands, by Boltzmann's weights. Their kT is set to two fifths of the phonons' energy, so that a parabolic band's current would be carried at that energy.", "For the coupling and the range of masses, a band is taken as a parabola in each direction, which understates α and the polaron's mass where it flattens further out. Where it doesn't reach the phonons' energy, the parabola is fitted where it comes nearest to that, and is rough. In the coupling, a split-off band counts by its Boltzmann factor at 300 K, or is left out if it's over 0.04 eV away and flat in some direction. A polaron's mass is the conductivity mass times the factor that Feynman's whole solution gives for the ellipsoid that best fits its band."]}, "run_times": {"this_property": ["r²SCAN DFPT Γ-point phonons, permittivity and Born charges with their ground state (14 atoms, 84 k-points, further k-points of its own for the field's response): 68 s on 16 vCPUs (Intel Xeon).", "r²SCAN single point with band energies, 2 runs (14 atoms, 48 k-points): 7 s (bands at 189 k-points) and 11 s (bands at 393 k-points) on 16 vCPUs (AMD EPYC).", "r²SCAN single point with band energies, 4 runs (14 atoms, 48 k-points): from 9 s (bands at 37 k-points) to 14 s (bands at 22 k-points) on 4 vCPUs, summing to 49 s.", "r²SCAN single point with band energies, 2 runs (14 atoms, 48 k-points): 18 s (bands at 15 k-points) and 47 s (bands at 190 k-points) on 4 vCPUs (Intel Xeon).", "Together these used 31 vCPU-minutes."]}}